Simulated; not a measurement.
{"step": "CH3CH2CH2CH2* → CH3CH2CH2CH* + H*", "face": "Mo₃Si(110)", "about": "Part of a network of reactions for the thermal atomic layer deposition of Mo3Si on itself. The slab was cut from the crystal at rev-vdW-DF2's lattice (a = 4.891 Å), and is 6.7 Å thick, with its lowest 44% of atoms held and Si outermost. In rev-vdW-DF2 it had the lowest surface energy of 15 endings of 5 low-index faces that aren't polar, each in its smallest cell, at chemical potentials midway between those of the film's equilibria with its two neighbouring solids. In rev-vdW-DF2's tests of this slab with Cl, CO and an adatom, a finer k-mesh than the energies' moved an energy of adsorption by up to 0.008 eV (0.5%), a wider cell (where the site was the same) by 0.005 eV (0.3%), and more held layers by 0.05 eV (3.1%), where the percentages are of those energies' mean size.", "method": "Plane-wave PAW DFT in our DFT code. rev-vdW-DF2 made the structures and vibrations, from starts that learned potentials proposed, and r²SCAN+rVV10, optB88-vdW and RPBE are single points on those structures. optB88-vdW is close kin to rev-vdW-DF2, so their agreement shows little, and RPBE has no dispersion, so it binds large fragments too weakly. A star marks what is adsorbed. Each fragment is alone in its cell on a clean face, where a film that grows is crowded and rough. Energies are electronic, with no zero-point energy unless they say so. The slab is Mo48Si24, with its lowest 32 atoms held, in a cell of 1.35 nm² by 25 Å, with a dipole correction. Its k-mesh is 2×2 shifted for structures and 3×3 shifted for energies, which are extrapolated from a Gaussian smearing of 0.2 eV. Each energy had a search for lower electronic states. rev-vdW-DF2's also tested for a magnet, and the other methods have spin only where it found one. Wavenumbers are with the slab held still, so by the reduced mass the stretch of a bond to one of its atoms is too low, by up to about half where that atom is much the lighter. Reactants and products are each at their lowest found, and apart, from runs that aren't among those timed here. Atoms count as bonded within 1.22 times the sum of their covalent radii plus 0.1 Å, and hollows of different stacking aren't told apart.", "search": "The learned potential PET-MAD began 18 scans and 40 guesses with the bonds half made, and refined the lowest, which it also tried at 24 other places. Another learned potential climbed from 32 copies of the lowest tops. DFT tried 4 of the lowest paths, and a lower one may exist. Moves between sites and conformers are taken to be faster than the step. One calculator jumped between all these structures, which is the likely cause of any warning on its trajectory's energy.", "known_errors": ["Against 15 barriers of small molecules on Ru, Rh, Ir and NiAl, derived from measurements (three are those of functionals that match molecular beams, one of them RPBE), the mean absolute error was 0.41 eV (46% of the mean size) in rev-vdW-DF2, 0.50 (55%) in r²SCAN+rVV10, 0.35 (39%) in optB88-vdW and 0.16 (18%) in RPBE. On average rev-vdW-DF2 put the 7 from the gas 0.56 eV (77%) too low, the 5 splittings on the surface 0.29 eV (31%) too low and the 3 recombinations 0.28 eV (22%) too high. In rev-vdW-DF2, 29 differences between them of over 0.2 eV (0.87 on average) were 58% off, and 86% had the right sign. So rev-vdW-DF2 missed our pass mark (0.2 eV and 25%, with differences under 50% off and 85% right in sign). RPBE met it. Trends between faces are barely tested. No measured case had a halogen, a precursor or a large ligand, or was on Mo or a silicide.", "A random 162 steps were searched again on PET-MAD alone, about three times as hard and from another seed. In rev-vdW-DF2 its top was over 0.1 eV lower (about 14% of a typical barrier) in 24, and that much higher in 11. Only 10 of the lower ones were converged saddles that lead to the products, and those were at most 0.5 eV lower.", "As a test of the program alone, VASP made r²SCAN+rVV10 single points on the same structures for 1099 steps of smaller fragments without spin. Its barriers differed from our DFT code's by a mean 0.004 eV (0.6% of their mean size), and by at most 0.03."], "outcome": "The top is a saddle that was converged on DFT's forces, with a negative curvature along its mode. DFT relaxations from its two sides gave the structures before and after it. Those could stop at 0.05 eV/Å, so either may be a shelf and no true minimum.", "top_above_the_reactants_eV": {"rev-vdW-DF2": 0.99, "r²SCAN+rVV10": 1.08, "optB88-vdW": 1.06, "RPBE": 0.97, "range": "0.11 eV, 11% of their mean size (0.09 eV without RPBE)"}, "reaction_energy_eV": {"rev-vdW-DF2": 0.75, "r²SCAN+rVV10": 0.79, "optB88-vdW": 0.82, "RPBE": 0.86, "range": "0.11 eV, 14% of their mean size (0.07 eV without RPBE)", "signs": "agree"}, "rates": {"about": "By transition-state theory, at kT/h over the highest in free energy of the top and the two sides, with no tunnelling, diffusion or count of equivalent paths. Where two fragments meet, a constant is per site, and is to be multiplied by both coverages. The adsorbate's atoms vibrate harmonically on a rigid slab, with imaginary modes and those under 50 cm⁻¹ raised to that, which understates the entropy of what is loosely bound.", "°C": [200, 300, 400], "forward": {"rev-vdW-DF2_zero_point_change_to_the_top_eV": -0.14, "rev-vdW-DF2_prefactor_over_the_top_at_300_°C_per_s": "1.5e+13", "log10_rate_constant_per_s": {"rev-vdW-DF2": [4.0, 5.6, 6.8], "r²SCAN+rVV10": [3.0, 4.9, 6.2], "optB88-vdW": [3.2, 5.0, 6.3], "RPBE": [4.2, 5.8, 7.0], "range": [1.2, 0.9, 0.8], "range_without_RPBE": [1.0, 0.7, 0.6]}}, "backward": {"rev-vdW-DF2_zero_point_change_to_the_top_eV": -0.04, "rev-vdW-DF2_prefactor_over_the_top_at_300_°C_per_s": "3.2e+13", "log10_rate_constant_per_s": {"rev-vdW-DF2": [11.2, 11.7, 12.0], "r²SCAN+rVV10": [10.8, 11.3, 11.7], "optB88-vdW": [11.2, 11.7, 12.0], "RPBE": [12.7, 12.9, 13.0], "range": [1.9, 1.6, 1.3], "range_without_RPBE": [0.4, 0.4, 0.3]}}}, "in_rev-vdW-DF2": {"apart": {"CH3CH2CH2CH2*": "C to 1 Si", "CH3CH2CH2CH*": "C to 1 Mo and 1 Si", "H*": "H to 3 Mo"}, "along_the_path": {"before": {"eV_against_the_top_on_the_structures_mesh": -0.99, "parting_C1–H3_Å": 1.1, "bonded": "C to 1 Si; H to 1 Mo"}, "top": {"eV_against_the_top_on_the_structures_mesh": 0.0, "parting_C1–H3_Å": 1.79, "bonded": "C to 1 Mo and 1 Si; H to 1 Mo"}, "after": {"eV_against_the_top_on_the_structures_mesh": -0.2, "parting_C1–H3_Å": 2.4, "bonded": "C to 1 Mo and 1 Si; H to 1 Mo and 1 Si"}}, "at_the_top": {"bonds_to_the_slab_Å": {"C1–Si(s)": [1.89], "C1–Mo(s)": [2.36], "H3–Mo(s)": [1.77]}, "own_bonds_Å": {"C1–C4": 1.52, "C4–C7": 1.53, "C7–C10": 1.53}, "bader_charge_e": -0.96, "bader_charges_e": {"C1": -0.85, "C4": 0.06, "C7": 0.06, "C10": 0.03}, "work_function_eV": {"clean": 4.7, "with_it": 4.49}, "d_band_centre_of_the_bonded_atoms_when_clean_eV": -0.28, "largest_move_of_a_slab_atom_Å": 0.14, "wavenumbers_cm-1": "817i 18 45 75 112 175 220 243 352 448 469 578 724 847 876 931 1005 1026 1051 1076 1177 1226 1262 1274 1319 1364 1412 1435 1448 1455 1685 2870 2903 2913 2942 2947 2966 3002 3013", "structure_Å": "C1 0.00 0.00 1.45; H2 -0.35 -0.98 1.82; H3 1.56 -0.81 1.11; C4 0.39 0.93 2.59; H5 0.69 1.91 2.18; H6 1.29 0.54 3.10; C7 -0.74 1.13 3.60; H8 -1.02 0.15 4.03; H9 -1.63 1.49 3.06; C10 -0.36 2.11 4.70; H11 -0.12 3.10 4.28; H12 -1.17 2.24 5.43; H13 0.53 1.76 5.26; Mo(s) 1.27 -0.21 -0.53; Si(s) -1.12 0.67 0.09"}}, "run_times": ["a search for a fragment's poses with the learned potential PET-MAD (85 atoms): 933 s on 16 vCPUs (Intel Xeon).", "a search for a step's saddles with the learned potential PET-MAD (85 atoms): 1,278 s on 16 vCPUs (AMD EPYC).", "rev-vdW-DF2 search for a saddle and its ends in our DFT code, with the learned potential PET-MAD choosing the steps, 2 runs (85 atoms): 447 to 721 s each on 16 vCPUs (AMD EPYC).", "rev-vdW-DF2 relaxation of a slab in our DFT code (72 atoms): 31 s on 16 vCPUs (AMD EPYC).", "rev-vdW-DF2 single point on a slab in our DFT code, with a search for lower electronic states, 3 runs (72 to 85 atoms): 15 to 420 s each on 16 vCPUs (AMD EPYC, Intel Xeon).", "r²SCAN+rVV10 single point on a slab in our DFT code, with a search for lower electronic states, 2 runs (72 to 85 atoms): 108 to 150 s each on 16 vCPUs (AMD EPYC).", "optB88-vdW single point on a slab in our DFT code, with a search for lower electronic states, 2 runs (72 to 85 atoms): 43 to 95 s each on 16 vCPUs (AMD EPYC, Intel Xeon).", "RPBE single point on a slab in our DFT code, with a search for lower electronic states, 2 runs (72 to 85 atoms): 35 to 71 s each on 16 vCPUs (AMD EPYC, Intel Xeon).", "searches for saddles and their ends with a learned potential, and not DFT (85 atoms): 11 s on one shared H100.", "rev-vdW-DF2 force constants of an adsorbate by finite differences in our DFT code, 3 runs (85 atoms): 515 to 1,386 s each on 16 vCPUs (Intel Xeon)."]}